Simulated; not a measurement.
{"formula": "Bi2Te3", "space_group": "R-3m", "property": "an insulator's quasiparticle gap, as photoemission measures it", "method": {"name": "G₀W₀, starting from the crystal as relaxed in r²SCAN+rVV10", "program": "dft", "settings": {"start": "PBE"}, "as_run": ["G₀W₀ from PBE, by the DFT code, on the structure that r²SCAN+rVV10 relaxed in the DFT code, with the screening's full dependence on frequency and without spin–orbit coupling or phonons."], "by_quantity": ["band gap, least direct gap: G₀W₀ from PBE"], "in_general": "One step of many-body perturbation theory corrects a starting functional's band edges for screened exchange and correlation. Excitons, phonons and spin–orbit coupling, which usually lower absorption edges, are left out. Started from r²SCAN it averaged 0.1 eV above 24 simple solids' measured gaps, and started from HSE06 0.3, scattering by 0.2. From r²SCAN, shallow filled d levels left gaps too narrow, by 1.4 eV in CuCl and 0.5 in ZnO, probably partly because our basis is incomplete. The DFT code calculates the quasiparticle levels. Our own scripts extrapolate them in plane waves and k-points, interpolate the corrections onto the crystal's denser bands, and for heavy atoms may estimate spin–orbit coupling from its effect in r²SCAN.", "caveats": ["One step of GW depends on its start. From PBE it usually leaves gaps too narrow, most with shallow filled d levels, or where it more than doubles PBE's gap."]}, "notes": ["G₀W₀ from PBE, by the DFT code, on the structure that r²SCAN+rVV10 relaxed in the DFT code, with the screening's full dependence on frequency and without spin–orbit coupling or phonons."], "caution": "Some of these results are doubtful; see the notes after them.", "structure": {"cell": {"a": 4.393, "c": 31.47}, "sites": [["Bi", "6c", 0, 0, 0.3982], ["Te", "3a", 0, 0, 0], ["Te", "6c", 0, 0, 0.2141]], "relaxed_in": "r²SCAN+rVV10", "starting_structure": "a measured one from the Crystallography Open Database"}, "values": {"band_gap_by_G₀W₀_from_PBE_in_eV": 0.79, "least_direct_gap_by_G₀W₀_from_PBE_in_eV": 0.79, "excess_of_the_least_direct_gap_over_the_band_gap_by_G₀W₀_from_PBE_in_eV": 0}, "notes_on_the_results": {"notes": ["Band gap by G₀W₀: 0.79 eV, direct, at Γ.", "In PBE, G₀W₀'s two edge states lie 0.46 eV apart. With bare exact exchange in place of PBE's exchange and correlation they would lie 4.2 eV apart, so screening takes back 3.4 eV. The quasiparticles' weights Z are 0.75 at the top and 0.77 at the bottom.", "Convergence: 100 k-points, with the screening and the empty bands cut off at 100 eV, give an unconverged 0.70 eV. Extrapolating the mesh, from 32 and 100 points, changes that by +0.01 eV. Extrapolating the basis, by runs with harder PAW files and cutoffs of up to 260 eV on a coarser mesh, and by a remainder that is fitted to higher cutoffs in small cells, changes it by +0.08 eV. The numerical error is about ±0.06 eV, mostly from the basis.", "Spin–orbit coupling on Bi and Te can narrow the gap by tenths of an eV or more where their p or d states form a band edge, above all a degenerate one. It leaves r²SCAN with a least direct gap of 0.18 eV, too narrow to rule out an inversion of the bands, so its effect isn't estimated."], "on_the_method": {"caveats": ["Spin–orbit coupling on Bi and Te can narrow the gap by tenths of an eV or more where their p or d states form a band edge, above all a degenerate one. It leaves r²SCAN with a least direct gap of 0.18 eV, too narrow to rule out an inversion of the bands, so its effect isn't estimated.", "The numerical error is about ±0.06 eV, mostly from the basis."], "uncertainty_of_the_calculation": {"band gap": "0.06 eV"}}}, "run_times": {"this_calculation": ["G₀W₀@PBE quasiparticle energies with their ground state, 5 runs (5 atoms): from 8 s (4 k-points, 437 bands, 100 eV screening cutoff) to 5.3 min (4 k-points, 1,716 bands, 260 eV screening cutoff) on 4 vCPUs (AMD EPYC), summing to 7.7 min.", "G₀W₀@PBE quasiparticle energies with their ground state (5 atoms, 100 k-points, 437 bands, 100 eV screening cutoff): 4.3 min on 16 vCPUs (AMD EPYC).", "r²SCAN+rVV10 single point with band energies (5 atoms, 144 k-points, bands at 16 k-points): 7 s on 4 vCPUs (Intel Xeon).", "r²SCAN single point, 2 runs (5 atoms): 3 s (64 k-points) and 7 s (338 k-points) on 4 vCPUs (Intel Xeon).", "r²SCAN single point with band energies, 4 runs (5 atoms): from 5 s (144 k-points, bands at 23 k-points) to 9 s (144 k-points, bands at 94 k-points) on 4 vCPUs (Intel Xeon), summing to 24 s.", "r²SCAN+SOC single point with band energies (5 atoms, 100 k-points, with a search for the band edges over many further k-points): 50 s on 16 vCPUs (Intel Xeon).", "r²SCAN+SOC single point with band energies (5 atoms, 100 k-points, bands at 8 k-points): 34 s on 4 vCPUs (Intel Xeon).", "Together these used 2.0 vCPU-hours."]}}